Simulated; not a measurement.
{"formula": "C2H7N11", "space_group": "P-1", "property": "effective masses", "method": {"name": "r²SCAN+rVV10 without spin–orbit coupling or phonons, as the bare bands' conductivity masses, averaged over each edge's carriers at 300 K", "program": "The DFT code and BoltzTraP2 26.3.1"}, "notes": ["A carrier's mass is the harmonic mean over directions.", "The distance to the next band is the least at one k-point, among the states within 0.1 eV of the edge.", "A density-of-states mass gives the effective density of states at 300 K, and can lie under the conductivity mass where a band isn't parabolic.", "Values are capped at 50 mₑ. A heavier mass is only rough, and the interpolation's noise can make it far too light.", "Coordinates of k are in the reciprocal axes of the conventional cell.", "The remaining notes are on the crystal's structure and ground state.", "In a crystal of molecules, the gap in r²SCAN+rVV10 was typically 35 to 45% narrower than by G₀W₀ in our tests."], "structure": {"cell": {"a": 9.727, "b": 9.523, "c": 9.682, "alpha": 73.39, "beta": 74.93, "gamma": 63.59}, "sites": [["C", "2i", 0.0525, 0.2811, 0.4752], ["C", "2i", 0.1239, 0.8044, 0.7505], ["C", "2i", 0.1993, 0.7064, 0.1267], ["C", "2i", 0.4172, 0.1151, 0.1213], ["H", "2i", 0.0122, 0.9694, 0.3395], ["H", "2i", 0.0263, 0.6518, 0.8789], ["H", "2i", 0.0553, 0.5925, 0.2377], ["H", "2i", 0.113, 0.0867, 0.2288], ["H", "2i", 0.1321, 0.207, 0.9136], ["H", "2i", 0.1409, 0.1398, 0.771], ["H", "2i", 0.119, 0.9372, 0.0125], ["H", "2i", 0.2295, 0.5742, 0.8555], ["H", "2i", 0.2471, 0.935, 0.6295], ["H", "2i", 0.3214, 0.8365, 0.0139], ["H", "2i", 0.3158, 0.4784, 0.2316], ["H", "2i", 0.4308, 0.5856, 0.1345], ["H", "2i", 0.4504, 0.7412, 0.7722], ["H", "2i", 0.4668, 0.6787, 0.6249], ["N", "2i", 0.0104, 0.0745, 0.2765], ["N", "2i", 0.0621, 0.6942, 0.1687], ["N", "2i", 0.0734, 0.172, 0.8662], ["N", "2i", 0.0917, 0.389, 0.3715], ["N", "2i", 0.0952, 0.7177, 0.4713], ["N", "2i", 0.127, 0.6647, 0.8314], ["N", "2i", 0.1754, 0.1596, 0.5288], ["N", "2i", 0.2069, 0.5997, 0.517], ["N", "2i", 0.2119, 0.8389, 0.045], ["N", "2i", 0.2192, 0.2913, 0.0315], ["N", "2i", 0.2472, 0.3292, 0.3616], ["N", "2i", 0.2554, 0.8257, 0.6926], ["N", "2i", 0.2681, 0.1504, 0.125], ["N", "2i", 0.2973, 0.1942, 0.4541], ["N", "2i", 0.3202, 0.5017, 0.548], ["N", "2i", 0.3253, 0.5814, 0.1692], ["N", "2i", 0.3346, 0.3358, 0.9746], ["N", "2i", 0.3982, 0.7021, 0.7218], ["N", "2i", 0.4134, 0.8069, 0.37], ["N", "2i", 0.4627, 0.2259, 0.0299], ["N", "2i", 0.4583, 0.8937, 0.2881], ["N", "2i", 0.4799, 0.0202, 0.7991]], "relaxed_in": "r²SCAN+rVV10", "starting_structure": "a measured one from the Crystallography Open Database"}, "values": {"electron_mass_mₑ": "over 50", "electron_masses_by_direction_mₑ": {"at 15° from the normal to the bc plane": "over 50", "at 20° from b": "over 50", "at 10° from c": "over 50"}, "electron_density_of_states_mass_mₑ": 18, "effective_density_of_conduction_states_at_300_K_per_cm3": 2e+21, "conduction_bottom_at": "zone-boundary point k = (0.5, 0.5, 0)", "distance_to_the_next_conduction_band_eV": 0.15, "hole_mass_mₑ": "over 50", "hole_masses_by_direction_mₑ": {"at 3° from [1−10]": 49, "at 5° from the normal to the ab plane": "over 50", "at 5° from [110]": "over 50"}, "hole_density_of_states_mass_mₑ": 13, "effective_density_of_valence_states_at_300_K_per_cm3": 1.2e+21, "valence_top_at": "zone-boundary point k = (0.5, 0.5, 0.5)", "distance_to_the_next_valence_band_eV": 0.09}, "ground_state": {"method": "r²SCAN+rVV10", "program": "dft", "energy_above_hull_meV_per_atom": 270, "magnetic_order": "none"}, "notes_on_the_results": {"notes": ["The conduction band comes within 0.02 eV of its bottom at the zone-boundary point k = (0.5, 0.5, 0.5) too.", "Electrons, whose edge lies at the zone-boundary point k = (0.5, 0.5, 0): 340 mₑ at 15° from the normal to the bc plane, 950 at 20° from b and 2000 at 10° from c, with a harmonic mean of 670. Their band comes within 0.02 eV of that edge at the zone-boundary point k = (0.5, 0.5, 0.5), where the gap counts as direct. Their density-of-states mass, with all bands and valleys, is 18.5 mₑ. At the edge's own wavevector, the next band lies 0.18 eV higher. Among the states within 0.1 eV of the edge, that vertical distance falls to about 0.15 eV.", "Holes, whose edge lies at the zone-boundary point k = (0.5, 0.5, 0.5): 49.3 mₑ at 3° from [1−10], 64 at 5° from the normal to the ab plane and 190 at 5° from [110], with a harmonic mean of 73. Their density-of-states mass, with all bands and valleys, is 13.2 mₑ. At the edge's own wavevector, the next band lies 0.14 eV lower. Among the states within 0.1 eV of the edge, that vertical distance falls to about 0.09 eV.", "The remaining notes are on the crystal's structure and ground state.", "Its volume ends 6% smaller than in the measured structure from which it began. The calculation leaves out thermal and zero-point expansion."], "on_the_method": {"known_error": "We have no test on crystals of molecules or on bands as narrow as its electrons' and holes', whose masses depend strongly on the functional, and whose real carriers often hop as small polarons."}}, "run_times": {"this_property": ["r²SCAN+rVV10 single point with band energies, 4 runs (80 atoms, 18 k-points): from 20 s (bands at 42 k-points) to 3.0 min (bands at 320 k-points) on 16 vCPUs, summing to 4.7 min.", "BoltzTraP2, band interpolation and Boltzmann transport (80 atoms, 11 bands, 49 irreducible k-points): 3 s on 4 vCPUs (Intel Xeon).", "Together these used 75 vCPU-minutes."]}}